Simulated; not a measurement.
{"formula": "C6I2F4", "space_group": "P2_1/c", "property": "Bader charges", "method": {"name": "r²SCAN+rVV10, with Bader's analysis of the density", "program": "our DFT code", "known_error": "In our tests on over 100 crystals, our DFT code's and VASP's mean charges of an element differed by 0.01 e in the median, and by about 0.3 e at most, in perchlorates, where our DFT code's match a calculation with all the electrons."}, "notes": ["Sites are numbered by element in the order of the structure's list, and are given only where an element's atoms differ by 0.05 e or more.", "A Bader charge is not an oxidation state: in a salt it's usually smaller, and in an alloy it also counts how the atoms share the space.", "Our own script averages the atoms' charges, and gives any maximum of the density on a bond between two like atoms of a non-metal or metalloid to those atoms.", "The values leave out spin–orbit coupling.", "The remaining notes are on the crystal's structure and ground state.", "In a crystal of molecules, the gap in r²SCAN+rVV10 was typically 35 to 45% narrower than by G₀W₀ in our tests."], "structure": {"cell": {"a": 6.123, "b": 11.517, "c": 5.654, "beta": 95}, "sites": [["C", "4e", 0.08, 0.1013, 0.1056], ["C", "4e", 0.1156, 0.5555, 0.3282], ["C", "4e", 0.1937, 0.0465, 0.9358], ["I", "4e", 0.2818, 0.6359, 0.069], ["F", "4e", 0.1638, 0.1979, 0.2063], ["F", "4e", 0.3801, 0.0942, 0.877]], "relaxed_in": "r²SCAN+rVV10", "starting_structure": "a measured one from the Crystallography Open Database"}, "values": {"mean_charges_e": {"C": 0.37, "I": 0.26, "F": -0.68}, "charges_of_unlike_sites_e": {"C1": 0.64, "C2": -0.16, "C3": 0.63}, "mean_basin_volumes_Å3": {"C": 9.0, "I": 41.7, "F": 15.1}}, "ground_state": {"method": "r²SCAN+rVV10", "program": "our DFT code", "energy_above_hull_meV_per_atom": 348, "magnetic_order": "none"}, "run_times": {"this_property": ["Our DFT code, r²SCAN+rVV10 single point with Bader charges (24 atoms, 108 k-points): 16 s on 16 vCPUs (AMD EPYC)."]}}